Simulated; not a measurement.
{"formula": "Ba2AgOsO6", "space_group": "I4/m", "property": "Bader charges", "method": {"name": "r²SCAN, with Bader's analysis of the density", "program": "our DFT code", "known_error": "In our tests on over 100 crystals, our DFT code's and VASP's mean charges of an element differed by 0.01 e in the median, and by about 0.3 e at most, in perchlorates, where our DFT code's match a calculation with all the electrons."}, "notes": ["Sites are numbered by element in the order of the structure's list, and are given only where an element's atoms differ by 0.05 e or more.", "A Bader charge is not an oxidation state: in a salt it's usually smaller, and in an alloy it also counts how the atoms share the space.", "Our own script averages the atoms' charges, and gives any maximum of the density on a bond between two like atoms of a non-metal or metalloid to those atoms.", "The values leave out spin–orbit coupling.", "The remaining notes are on the crystal's structure and ground state.", "The magnetic orders were compared without spin–orbit coupling, which is strong on Os, and can change which is lowest.", "r²SCAN can choose the wrong magnetic order, or give one to a crystal that really has none."], "caution": "The crystal's structure or ground state is in some doubt; see the notes after the results.", "structure": {"cell": {"a": 5.834, "c": 8.732}, "sites": [["Ag", "2a", 0, 0, 0], ["Ba", "4d", 0, 0.5, 0.25], ["Os", "2b", 0, 0, 0.5], ["O", "4e", 0, 0, 0.2805], ["O", "8h", 0.2251, 0.3325, 0]], "relaxed_in": "r²SCAN", "starting_structure": "a calculated one, made by putting other elements into a structure from the Materials Project or the Crystallography Open Database and relaxing it with the learned potential PET-OMat"}, "values": {"mean_charges_e": {"Ag": 0.77, "Ba": 1.63, "Os": 2.69, "O": -1.12}, "charges_of_unlike_sites_e": {"O1": -1.15, "O2": -1.1}, "mean_basin_volumes_Å3": {"Ag": 16.2, "Ba": 22.8, "Os": 9.3, "O": 12.9}}, "ground_state": {"method": "r²SCAN", "program": "our DFT code", "energy_above_hull_meV_per_atom": 40, "magnetic_order": "antiferromagnetic"}, "notes_on_the_results": {"notes": ["The remaining notes are on the crystal's structure and ground state.", "In its magnetic order, a distortion strains the crystal by up to 1.0% and shifts atoms by up to 0.02 Å, which is averaged out in the structure that is given.", "Without a U, the gap in r²SCAN of a compound with moments on an open d shell can be several times too narrow."]}, "run_times": {"this_property": ["Our DFT code, r²SCAN single point with Bader charges (20 atoms, 288 k-points, spin-polarised): 2.1 min on 16 vCPUs (Intel Xeon)."]}}